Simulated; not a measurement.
{"step": "Al(N(CH3)2)F2* → Al(N(CH3)2)F* + F*", "face": "Ni₂Al₃(10-11)", "about": "Part of a network of reactions for the thermal atomic layer deposition of Ni2Al3 on itself. The slab was cut from the crystal at rev-vdW-DF2's lattice (a = 4.023, c = 4.895 Å), and is 8.5 Å thick, with its lowest 56% of atoms held and Al outermost. In rev-vdW-DF2 it had the lowest surface energy of 27 endings of 9 low-index faces that aren't polar, each in its smallest cell, at chemical potentials midway between those of the film's equilibria with its two neighbouring solids. In rev-vdW-DF2's tests of this slab with Cl, CO and an adatom, a finer k-mesh than the energies' moved an energy of adsorption by up to 0.01 eV (0.9%), a wider cell (where the site was the same) by 0.01 eV (0.9%), and more held layers by 0.04 eV (2.9%), where the percentages are of those energies' mean size.", "method": "Plane-wave PAW DFT in our DFT code. rev-vdW-DF2 made the structures and vibrations, from starts that learned potentials proposed, and r²SCAN+rVV10, optB88-vdW and RPBE are single points on those structures. optB88-vdW is close kin to rev-vdW-DF2, so their agreement shows little, and RPBE has no dispersion, so it binds large fragments too weakly. A star marks what is adsorbed. Each fragment is alone in its cell on a clean face, where a film that grows is crowded and rough. Energies are electronic, with no zero-point energy unless they say so. The slab is Al60Ni30, with its lowest 50 atoms held, in a cell of 1.21 nm² by 25 Å, with a dipole correction. Its k-mesh is 2×2 shifted for structures and 3×3 for energies, which are extrapolated from a Gaussian smearing of 0.2 eV. Each energy had a search for lower electronic states. rev-vdW-DF2's also tested for a magnet, and the other methods have spin only where it found one. Wavenumbers are with the slab held still, so by the reduced mass the stretch of a bond to one of its atoms is too low, by up to about half where that atom is much the lighter. Reactants and products are each at their lowest found, and apart, from runs that aren't among those timed here. Free molecules and solids were relaxed in rev-vdW-DF2 too, in cells and meshes of their own, and each method has one cutoff for them and the slab. Atoms count as bonded within 1.22 times the sum of their covalent radii plus 0.1 Å, and hollows of different stacking aren't told apart.", "search": "The learned potential PET-MAD began 18 scans and 40 guesses with the bonds half made, and refined the lowest, which it also tried at 24 other places. Another learned potential climbed from 32 copies of the lowest tops. DFT tried 4 of the lowest paths, and a lower one may exist. Moves between sites and conformers are taken to be faster than the step. One calculator jumped between all these structures, which is the likely cause of any warning on its trajectory's energy.", "known_errors": ["Against 15 barriers of small molecules on Ru, Rh, Ir and NiAl, derived from measurements (three are those of functionals that match molecular beams, one of them RPBE), the mean absolute error was 0.41 eV (46% of the mean size) in rev-vdW-DF2, 0.50 (55%) in r²SCAN+rVV10, 0.35 (39%) in optB88-vdW and 0.16 (18%) in RPBE. On average rev-vdW-DF2 put the 7 from the gas 0.56 eV (77%) too low, the 5 splittings on the surface 0.29 eV (31%) too low and the 3 recombinations 0.28 eV (22%) too high. In rev-vdW-DF2, 29 differences between them of over 0.2 eV (0.87 on average) were 58% off, and 86% had the right sign. So rev-vdW-DF2 missed our pass mark (0.2 eV and 25%, with differences under 50% off and 85% right in sign). RPBE met it. Trends between faces are barely tested. No measured case had a halogen, a precursor or a large ligand, or was on Mo or a silicide.", "In all 26 whole reactions that were checked against tabulated enthalpies (of metal halides, carbonyls and RuO₄), all four methods put the way from the gaseous precursor to the film too far uphill, by a mean 1.6 to 1.9 eV a molecule (47% to 57% of the mean size). Their spread doesn't show this error, and how it's shared among the steps is unknown.", "A random 162 steps were searched again on PET-MAD alone, about three times as hard and from another seed. In rev-vdW-DF2 its top was over 0.1 eV lower (about 14% of a typical barrier) in 24, and that much higher in 11. Only 10 of the lower ones were converged saddles that lead to the products, and those were at most 0.5 eV lower.", "As a test of the program alone, VASP made r²SCAN+rVV10 single points on the same structures for 1099 steps of smaller fragments without spin. Its barriers differed from our DFT code's by a mean 0.004 eV (0.6% of their mean size), and by at most 0.03."], "outcome": "The top is a saddle that was converged on DFT's forces, with a negative curvature along its mode. DFT relaxations from its two sides gave the structures before and after it. Those could stop at 0.05 eV/Å, so either may be a shelf and no true minimum.", "top_above_the_reactants_eV": {"rev-vdW-DF2": 0.56, "r²SCAN+rVV10": 0.66, "optB88-vdW": 0.56, "RPBE": 0.5, "range": "0.16 eV, 28% of their mean size (0.10 eV without RPBE)"}, "top_above_the_free_molecule_eV": {"rev-vdW-DF2": -2.34, "r²SCAN+rVV10": -2.48, "optB88-vdW": -2.45, "RPBE": -1.45, "range": "1.03 eV, 47% of their mean size (0.14 eV without RPBE)", "signs": "agree"}, "reaction_energy_eV": {"rev-vdW-DF2": 0.36, "r²SCAN+rVV10": 0.35, "optB88-vdW": 0.41, "RPBE": 0.28, "range": "0.13 eV, 37% of their mean size (0.06 eV without RPBE)", "signs": "agree"}, "rates": {"about": "By transition-state theory, at kT/h over the highest in free energy of the top and the two sides, with no tunnelling, diffusion or count of equivalent paths. Where two fragments meet, a constant is per site, and is to be multiplied by both coverages. The adsorbate's atoms vibrate harmonically on a rigid slab, with imaginary modes and those under 50 cm⁻¹ raised to that, which understates the entropy of what is loosely bound.", "°C": [200, 300, 400], "forward": {"rev-vdW-DF2_zero_point_change_to_the_top_eV": -0.02, "rev-vdW-DF2_prefactor_over_the_top_at_300_°C_per_s": "1.0e+13", "log10_rate_constant_per_s": {"rev-vdW-DF2": [7.3, 8.3, 9.0], "r²SCAN+rVV10": [6.2, 7.4, 8.3], "optB88-vdW": [7.2, 8.3, 9.0], "RPBE": [7.9, 8.8, 9.5], "range": [1.7, 1.4, 1.2], "range_without_RPBE": [1.1, 0.9, 0.7]}}, "backward": {"rev-vdW-DF2_zero_point_change_to_the_top_eV": 0.0, "rev-vdW-DF2_prefactor_over_the_top_at_300_°C_per_s": "3.5e+12", "log10_rate_constant_per_s": {"rev-vdW-DF2": [10.4, 10.8, 11.0], "r²SCAN+rVV10": [9.2, 9.8, 10.2], "optB88-vdW": [11.0, 11.2, 11.4], "RPBE": [10.2, 10.6, 10.9], "range": [1.8, 1.4, 1.2], "range_without_RPBE": [1.8, 1.4, 1.2]}}, "from_the_gas": {"about": "Of an ideal gas that is trapped at every collision, and then either leaves or takes this step, on 15 sites a nm².", "collisions_per_site_and_s_at_10_Pa": [7700.0, 7000.0, 6500.0], "log10_chance_per_collision": {"rev-vdW-DF2": [0.0, 0.0, 0.0], "r²SCAN+rVV10": [0.0, 0.0, 0.0], "optB88-vdW": [0.0, 0.0, 0.0], "RPBE": [0.0, 0.0, 0.0], "range": [0.0, 0.0, 0.0], "range_without_RPBE": [0.0, 0.0, 0.0]}}}, "in_rev-vdW-DF2": {"apart": {"Al(N(CH3)2)F2*": "Al to 3 Al; N to 1 Al; F to 1 Al", "Al(N(CH3)2)F*": "Al to 4 Al; N to 1 Al", "F*": "F to 2 Al"}, "along_the_path": {"before": {"eV_against_the_top_on_the_structures_mesh": -0.56, "parting_Al1–F12_Å": 1.86, "bonded": "Al to 3 Al; N to 1 Al; F to 1 Al"}, "top": {"eV_against_the_top_on_the_structures_mesh": 0.0, "parting_Al1–F12_Å": 3.19, "bonded": "Al to 2 Al; N to 1 Al; F to 1 Al"}, "after": {"eV_against_the_top_on_the_structures_mesh": -0.17, "parting_Al1–F12_Å": 4.64, "bonded": "Al to 4 Al; N to 1 Al; F to 1 Al"}}, "at_the_top": {"bonds_to_the_slab_Å": {"Al1–Al(s)": [2.5, 3.07], "N6–Al(s)": [2.02], "F12–Al(s)": [1.72]}, "own_bonds_Å": {"Al1–N6": 1.97, "C2–N6": 1.49, "N6–C7": 1.49, "Al1–F11": 1.68}, "bader_charge_e": -1.6, "bader_charges_e": {"Al1": 1.09, "C2": 0.26, "N6": -1.5, "C7": 0.28, "F11": -0.88, "F12": -0.92}, "work_function_eV": {"clean": 3.87, "with_it": 4.2}, "largest_move_of_a_slab_atom_Å": 0.41, "wavenumbers_cm-1": "42i 78 89 96 112 122 144 187 194 208 235 253 267 341 476 506 520 781 868 1005 1072 1079 1139 1198 1384 1411 1416 1435 1440 1452 2893 2904 2953 2970 2978 2996", "structure_Å": "Al1 0.00 0.00 2.34; C2 -1.71 -2.10 3.00; H3 -1.51 -1.90 4.06; H4 -0.89 -2.72 2.60; H5 -2.66 -2.65 2.91; N6 -1.79 -0.81 2.25; C7 -2.82 0.03 2.91; H8 -3.81 -0.45 2.85; H9 -2.56 0.19 3.97; H10 -2.89 1.02 2.42; F11 0.21 0.46 3.94; F12 1.46 -2.81 1.96; Al(s) -2.00 -1.02 0.25; Al(s) 0.92 -0.06 0.02; Al(s) 1.41 -3.00 0.25"}}, "notes": ["No barrier was sought between the gas and its adsorbed state."], "run_times": ["a search for a fragment's poses with the learned potential PET-MAD (102 atoms): 985 s on 16 vCPUs (Intel Xeon).", "a search for a step's saddles with the learned potential PET-MAD (102 atoms): 1,253 s on 16 vCPUs (Intel Xeon).", "rev-vdW-DF2 search for a saddle and its ends in our DFT code, with the learned potential PET-MAD choosing the steps, 2 runs (102 atoms): 711 to 1,827 s each on 16 vCPUs (AMD EPYC, Intel Xeon).", "rev-vdW-DF2 relaxation of a slab in our DFT code (90 atoms): 31 s on 16 vCPUs (AMD EPYC).", "rev-vdW-DF2 single point on a slab in our DFT code, with a search for lower electronic states, 3 runs (90 to 102 atoms): 43 to 650 s each on 16 vCPUs (AMD EPYC, Intel Xeon).", "r²SCAN+rVV10 single point on a slab in our DFT code, with a search for lower electronic states, 2 runs (90 to 102 atoms): 135 to 351 s each on 16 vCPUs (AMD EPYC, Intel Xeon).", "optB88-vdW single point on a slab in our DFT code, with a search for lower electronic states, 2 runs (90 to 102 atoms): 32 to 45 s each on 16 vCPUs (AMD EPYC).", "RPBE single point on a slab in our DFT code, with a search for lower electronic states, 2 runs (90 to 102 atoms): 42 s each on 16 vCPUs (AMD EPYC).", "searches for saddles and their ends with a learned potential, and not DFT (102 atoms): 17 s on one shared H100.", "rev-vdW-DF2 force constants of an adsorbate by finite differences in our DFT code, 2 runs (102 atoms): 675 to 1,757 s each on 16 vCPUs (AMD EPYC, Intel Xeon)."]}